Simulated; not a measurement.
{"formula": "Mo3Mn3N", "space_group": "Fd-3m", "property": "Bader charges", "method": {"name": "r²SCAN, with Bader's analysis of the density", "program": "our DFT code", "known_error": "In our tests on over 100 crystals, our DFT code's and VASP's mean charges of an element differed by 0.01 e in the median, and by about 0.3 e at most, in perchlorates, where our DFT code's match a calculation with all the electrons."}, "notes": ["Sites are numbered by element in the order of the structure's list, and are given only where an element's atoms differ by 0.05 e or more.", "A Bader charge is not an oxidation state: in a salt it's usually smaller, and in an alloy it also counts how the atoms share the space.", "Our own script averages the atoms' charges, and gives any maximum of the density on a bond between two like atoms of a non-metal or metalloid to those atoms.", "Electrons between the atoms, as in an electride, count as an atom's unless the density has a maximum there.", "The remaining notes are on the crystal's structure and ground state.", "r²SCAN can give a metal moments that are too large, or that the real one lacks, and can choose the wrong order.", "r²SCAN's large moments on Mn made several metals' volumes over 5% too large in our tests."], "structure": {"origin_choice": 2, "cell": {"a": 11.274}, "sites": [["Mo", "48f", 0.4358, 0.125, 0.125], ["Mn", "16c", 0, 0, 0], ["Mn", "32e", 0.209, 0.209, 0.209], ["N", "16d", 0.5, 0.5, 0.5]], "relaxed_in": "r²SCAN", "starting_structure": "a calculated one from the Alexandria database"}, "values": {"mean_charges_e": {"Mo": 0.49, "Mn": 0.04, "N": -1.57}, "charges_of_unlike_sites_e": {"Mn1": -0.03, "Mn2": 0.07}, "mean_basin_volumes_Å3": {"Mo": 15.0, "Mn": 11.9, "N": 8.8}}, "ground_state": {"method": "r²SCAN", "program": "our DFT code", "energy_above_hull_meV_per_atom": 34, "magnetic_order": "ferrimagnetic"}, "run_times": {"this_property": ["Our DFT code, r²SCAN single point with Bader charges (28 atoms, 7×7×7 k-mesh, spin-polarised): 99 s on 16 vCPUs (Intel Xeon)."]}}